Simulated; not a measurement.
{"film": "amorphous Sn–Zn oxide (Sn:Zn = 1:2)", "defect": "a proton", "series": "Protons in whole cells of amorphous oxides, from film to film", "method": "Plane-wave PAW DFT in our DFT code, at the one k-point (¼, ¼, ¼) and at the film's own fixed lattice. r²SCAN found the structures, with the middle of a smooth cutoff at 330 eV in the searches and then at 540 eV. HSE06, DD-PBE0 and HISS are single points at those structures, at 510 eV. DD-PBE0 has 1/ε∞ = 0.269 of exact exchange, by the film's calculated ε∞, and HISS is a double range-separated hybrid. An even number of electrons was relaxed without spin, and then tested for a lower magnetic state in r²SCAN, but not in the hybrids. \"HSE06, relaxed\" has each structure converged again in HSE06. The search alone was at the k-point (½, ½, ½). A site is named by the metals about its O in the perfect film. The proton was relaxed from three starts on every O, and from more on the lower ones, with no anneal of the film. The hydride was relaxed in holes throughout the cell, and again about the lowest. A minimum or a hop wasn't kept if its atoms that move over 0.5 Å are 20 or more, and form a chain across the cell, and so join their own images. A glass can relax for good when it's disturbed. So at low or limiting minima the defect was undone and the film relaxed, and any gain of over 0.05 eV was added back there, and at each minimum that is nearer to that film than to the first. That test can miss a gain, so a low site may still owe some of its depth to one. It can also find a gain that a form hadn't taken, which puts that form too high. At −1, H was also searched throughout the cell as a hydroxyl beside two electrons that metals trap, mostly by drawing two metals together as the O between them made way, or by making room for a lone pair on any Sn, Sb or Ge. That search was at (¼, ¼, ¼), and passed over any form whose undoing left the glass itself lower. Each such form has its own correction for images. It had no hops, so how fast it arises is unknown. Hops between those minima were then tried in rounds, the likeliest to carry the flow first, by nudged elastic bands or from guessed saddles, and each saddle was converged and relaxed down both sides. It gets the lesser of their gains, and lies no lower than either. A converged elastic band also joins its own ends, at its top, and a low one that failed to was run longer, with twice the images. A band can step over a narrow saddle or a gain, or pass through a minimum or a hop that spans the cell, and so may join its ends too low. The search paired only minima whose O lie within 3.5 Å in the perfect film, and tried at most two hops between two O. But the film can shift two O together, so a last stage also allowed pairs whose O lie further apart, and any hop that was guessed to be low. It tried those that were likely to lower the way across, in up to six rounds. The long-range barrier is the top of the lowest way that was found from a site to its own periodic image, over the cell's lowest site, without the zero-point energy. The diffusivity D is that of one defect in equilibrium on the whole periodic network, as the mean of three axes. The search aims at the lowest way in any direction, so D is often that of one channel, which repeats from cell to cell. Rates are from harmonic transition-state theory with quantum modes and no thermal expansion, times Skodje and Truhlar's tunnelling factor for a parabolic barrier. A prefactor is one saddle's rate divided by exp(−barrier/kT), so it includes the zero-point energy, which the barrier leaves out. Every method's rate has r²SCAN's prefactor, in which any other mode within 15 cm⁻¹ of zero counts as 15. The modes are the whole cell's, at the search's settings. A site's share of the time includes its vibrations' free energy, and a rate from the lowest site counts only for that site's share. Only the sites and saddles that matter most were converged at 540 eV, and have their own hybrids and modes. The rest keep the search's energies, moved as those moved on average, though a hybrid can reorder them by a few tenths of an eV. A step's free energy is never taken as lower than that of either end. Where unconverged minima more than halved D in that way, the weightiest were converged too. A missed hop would make D too low, and a missed deeper site too high. A real film also has rarer and deeper sites than one cell, and other defects that trap, so fewer defects should move more slowly there. A formation energy has the Fermi level at the same method's conduction edge, with the atoms at rest, counts O from ½O₂ and H from ½H₂, and has Kumagai and Oba's correction for a charge's images, as the mean over the cell's converged structures at that charge. The level is the Fermi level at which the lowest forms that were found at the two charges tie, wherever they lie in the cell. It's counted from that edge, so one in the gap is negative. D at the edge is for the Fermi level at the conduction edge, if the proton freely becomes the cell's lowest hydride or, where that was searched, its lowest hydroxyl beside two trapped electrons, which are assumed not to move. It counts H's own three modes in each. A hydride can in fact hop, which may raise it by several decades where the (+1/−1) level is in the gap, while a lower form at −1 would lower it. A metal counts as bonded to O and to H within 2.6 and 2.35 Å for Sn and 2.5 and 2.25 Å for Zn. A bond to O is broken or made if it passes that by 0.15 Å on both sides.", "film's_making": "The film is modelled by 6 cubic and periodic cells of 154 atoms, with no surface and no hydrogen of their own. They're fully oxidised (Sn at +4, Zn at +2), so no cation dopes them, and they have no carriers. A learned potential cooled each from a melt, at 30 K/ps from 1,900 to 700 K, at no pressure. Its cations began mixed at random, and cells so small can't show whether they would separate. 1 more of this film's cells was dropped for beginning to crystallise. r²SCAN relaxed the cells to zero pressure, though a cube keeps a shear stress, mostly of 1 to 2 GPa, and aged them: it put a vacancy (neutral, and +2) or a proton at each O, or a hydride beside each metal atom, relaxed, undid that and relaxed again, and kept forms that were over 0.04 eV lower with no O–O or metal–metal bond. A wider search can still find lower ones. A sputtered or ALD film isn't made so, and its structure may differ.", "known_errors": "The following tests are of the same methods in amorphous In–Ga–Zn oxides, and not in this film. In six cells of different compositions, r²SCAN's search went on with more starts at every O and about 70% more hops, but within its limits on which minima it pairs. That moved the barrier by at most 0.04 eV (3%), and D at 300 °C by at most 0.4 of a decade. An anneal by a learned potential, of 32 ps at up to 900 K, then led to a deeper site in two, by 0.12 and 0.18 eV (9 and 15% of the barrier, and about a decade in D), or in all six, by up to 0.5, if changes that span the cell count. In 14 cells the lowest site and the two weightiest saddles were converged again in a cell eight times as large, in r²SCAN at the lower cutoff and with no new search. The heights of 27 saddles moved by 0.12 eV (root mean square; 9% of the mean barrier), and by up to 0.3, while 1 didn't converge. None of those cells was of lowered density. Some of a site's depth in a hybrid may be a gain of the film's that r²SCAN lacks. The remaining tests were of single hops in such films. At the full cutoff and with opposite finite differences, 12 hops' r²SCAN prefactors moved by 0.08 of a decade (root mean square; 20%), but the harmonic approximation itself wasn't tested. At the same structures, 31 r²SCAN barriers differed in VASP by 0.05 eV (root mean square; 6%). Against the RPA at the same structures, 36 barriers of defects with H were on average 12% lower in r²SCAN, and 7 to 8% in HSE06 and DD-PBE0, while HISS's scattered by 12%. For 24 of bare vacancies, the root mean square difference was 5% in HSE06 and DD-PBE0, 10% in r²SCAN and 14% in HISS.", "lab_check": "Nothing that this method gives for defects in this film has been checked against measurements. Against six measured amorphous oxides with Sn or Mg, HSE06's gaps were on average 31% too narrow, and HISS's and DD-PBE0's 12 and 15% off (root mean squares). What follows is of the same method in oxides of In, Ga and Zn alone. For H⁺ in crystalline In₂O₃, HSE06's diffusivity at 450 °C was 6 times the measured one, within our bar of 30 times, but its activation energy was 44% (0.21 eV) too high, which misses our bar of 25%. In amorphous InGaZnO₄, HSE06's diffusivity (a geometric mean of eight cells) was off from four measured ones by a factor of 12 (from the logarithms' root mean square), within the bar of 30, being about 12 times too low at 100 °C and 19 times too high at 400. Its activation energy was 54% (0.44 eV) over the slope through those four, which misses the bar of 25%, and the other methods' were 46 to 68% over. The search was widened after the first comparison, in which HSE06 had a factor of 14 and 61%. The four are from one study, by way of a later paper's figure, of films rich in H whose ratio we took to be 1:1:1, and don't lie on one line: deuterium's slope up to 200 °C is 0.89 eV, and H's from 300 °C is 1.29. In crystalline ZnO, where we set no bar as measured slopes disagree, HSE06's diffusivity at 300 °C was about 85 times two measured ones, which traps may lower. Models of films' anneals and transistors' drift that were built on like calculations have missed their tests against measurements.", "cell": {"name": "cell 6", "atoms": "Sn22 Zn44 O88", "side_Å": 12.42, "film's_density_g/cm³": 5.98, "defects_per_cm³": "5e+20"}, "search": "399 relaxations and 360 tried hops gave 302 minima and 284 saddles that were kept. Of those, 6 sites and 9 tops were converged at 540 eV and kept, which in r²SCAN at 300 °C have 97% of the defect's time and 92% of the resistance. The main ones are given.", "lowest_sites": [{"site": "O 123 (Zn3)", "hydrogen": [{"nearest_O_Å": 0.997, "next_O_Å": 1.59, "between_those_O_Å": 2.59, "nearest_O's_metals": "Zn at 1.97 Å (4 O), Zn at 2.00 Å (4 O), Zn at 2.06 Å (5 O)", "Bader_charge_e": 0.62}], "film's_change": {"furthest_move": "Zn by 0.79 Å", "move_over_0.5_Å": "1 Zn", "bonds_broken": "1 Zn–O", "bonds_made": "1 Zn–O"}, "over_the_lowest_eV": {"r²SCAN": 0.0, "HSE06": 0.0, "DD-PBE0": 0.0, "HISS": 0.0, "HSE06, relaxed": 0.0}, "share_of_the_defect's_time_in_r²SCAN": {"100 °C": "77%", "400 °C": "39%"}}, {"site": "O 123 (Zn3)", "hydrogen": [{"nearest_O_Å": 0.996, "next_O_Å": 1.6, "between_those_O_Å": 2.59, "nearest_O's_metals": "Zn at 1.97 Å (4 O), Zn at 2.00 Å (4 O), Zn at 2.07 Å (5 O)", "Bader_charge_e": 0.62}], "film's_change": {"furthest_move": "Zn by 0.25 Å"}, "over_the_lowest_eV": {"r²SCAN": 0.06, "HSE06": 0.04, "DD-PBE0": 0.04, "HISS": 0.04, "HSE06, relaxed": 0.04}, "share_of_the_defect's_time_in_r²SCAN": {"100 °C": "14%", "400 °C": "17%"}}], "lowest_way_across_in_r²SCAN": {"steps": 31, "sites": "O 68 (SnZn2), O 87 (Sn2Zn), O 123 (Zn3), O 125 (SnZn2), O 75 (SnZn2), O 95 (Zn4), O 117 (Zn3), O 91 (SnZn3), O 66 (Sn2Zn), O 126 (Sn2Zn), O 85 (Zn4), O 70 (SnZn3), O 69 (SnZn3), O 68 (SnZn2)"}, "limiting_steps": [{"step": "the proton moves to another O", "top": "a saddle", "sites": ["SnZn3", "SnZn2"], "H_moves_Å": 2.32, "film's_change": {"furthest_move": "O by 0.60 Å", "move_over_0.5_Å": "1 O", "bonds_made": "1 Sn–O"}, "hydrogen": [{"nearest_O_Å": 1.14, "next_O_Å": 1.33, "between_those_O_Å": 2.43, "nearest_O's_metals": "Zn at 1.96 Å (4 O), Zn at 1.99 Å (5 O), Sn at 2.30 Å (6 O)", "Bader_charge_e": 0.62}], "atoms_within_3.5_Å_of_the_moving_H_xyz": "H 0.00 0.00 0.00; O -0.70 -0.52 0.74; O 0.94 0.83 -0.46; Zn -0.11 1.11 1.72; O 1.58 -1.89 -0.32; Zn 1.51 0.14 -2.14; Zn -2.60 -0.33 0.28; Sn 0.25 -2.58 1.04; O -0.76 2.67 0.72; Sn 0.75 2.82 -0.76; O -0.76 -3.04 -0.60; O -2.80 1.22 -1.11; O 0.88 -1.70 2.72; O 0.51 -1.30 -3.02; O -0.27 2.43 -2.46", "imaginary_wavenumber_cm⁻¹": 644, "over_the_lowest_site_eV": {"r²SCAN": 1.23, "HSE06": 1.3, "DD-PBE0": 1.31, "HISS": 1.33, "HSE06, relaxed": 1.3}, "prefactor_from_r²SCAN's_lowest_site_THz": {"100 °C": 1300.0, "200 °C": 600.0, "300 °C": 380.0, "400 °C": 280.0}, "share_of_the_network's_resistance_in_r²SCAN": {"100 °C": "70%", "400 °C": "61%"}, "sets_the_barrier_in": ["r²SCAN"]}, {"step": "the proton turns on its O", "top": "a saddle", "sites": ["Zn4"], "H_moves_Å": 1.53, "film's_change": {"furthest_move": "Zn by 1.02 Å", "move_over_0.5_Å": "2 Zn", "bonds_broken": "2 Zn–O", "bonds_made": "1 Zn–O"}, "hydrogen": [{"nearest_O_Å": 1.028, "next_O_Å": 1.45, "between_those_O_Å": 2.46, "nearest_O's_metals": "Zn at 1.93 Å (4 O), Zn at 2.04 Å (4 O), Zn at 2.09 Å (4 O)", "Bader_charge_e": 0.62}], "atoms_within_3.5_Å_of_the_moving_H_xyz": "H 0.00 0.00 0.00; O -0.31 -0.81 -0.55; O 0.33 0.95 1.05; Zn 1.88 -0.13 0.74; Zn -1.64 0.60 -1.17; Zn -0.59 -1.94 1.20; O -2.42 0.32 0.68; O 2.36 -0.05 -1.24; Sn -1.34 0.86 2.31; O 1.41 -2.16 1.37; Zn -0.90 -2.30 -1.63; O -1.52 2.59 -0.87; O -0.94 -1.05 2.83; O -2.02 -0.87 -2.59; Zn 1.02 2.50 2.13", "imaginary_wavenumber_cm⁻¹": 41, "over_the_lowest_site_eV": {"r²SCAN": 1.21, "HSE06": 1.32, "DD-PBE0": 1.34, "HISS": 1.49}, "prefactor_from_r²SCAN's_lowest_site_THz": {"100 °C": 1800.0, "200 °C": 1200.0, "300 °C": 890.0, "400 °C": 750.0}, "share_of_the_network's_resistance_in_r²SCAN": {"100 °C": "22%", "400 °C": "13%"}, "sets_the_barrier_in": ["HSE06", "DD-PBE0", "HSE06, relaxed"], "notes": ["Converging it again in HSE06 moved an atom by 0.7 Å, to another structure, so that has no value."]}, {"step": "the film rearranges about the defect", "top": "a saddle", "sites": ["Zn3"], "H_moves_Å": 1.29, "film's_change": {"furthest_move": "Zn by 1.69 Å", "move_over_0.5_Å": "1 Zn", "bonds_broken": "2 Zn–O", "bonds_made": "2 Zn–O"}, "hydrogen": [{"nearest_O_Å": 0.964, "next_O_Å": 2.1, "between_those_O_Å": 2.84, "nearest_O's_metals": "Zn at 1.93 Å (4 O), Zn at 1.95 Å (4 O)", "Bader_charge_e": 0.57}], "atoms_within_3.5_Å_of_the_moving_H_xyz": "H 0.00 0.00 0.00; O -0.66 -0.35 -0.61; O 1.88 0.88 -0.31; O 0.66 -0.83 1.87; Zn -2.32 -0.08 0.34; Zn 0.01 -1.94 -1.51; Sn 2.31 -0.90 0.62; Zn 0.82 2.38 -0.73; O 1.88 -2.15 -0.83; O -2.08 0.13 2.28; Zn -1.03 -1.47 2.75; O -0.80 2.98 -1.47", "imaginary_wavenumber_cm⁻¹": 200, "over_the_lowest_site_eV": {"r²SCAN": 1.02, "HSE06": 1.05, "DD-PBE0": 1.05, "HISS": 1.05, "HSE06, relaxed": 1.05}, "prefactor_from_r²SCAN's_lowest_site_THz": {"100 °C": 44.0, "200 °C": 48.0, "300 °C": 51.0, "400 °C": 54.0}, "share_of_the_network's_resistance_in_r²SCAN": {"100 °C": "3%", "400 °C": "9%"}}, {"step": "the proton moves to another O", "top": "a saddle", "sites": ["Zn3", "Sn2Zn"], "H_moves_Å": 3.0, "film's_change": {"furthest_move": "Zn by 0.35 Å"}, "hydrogen": [{"nearest_O_Å": 1.194, "next_O_Å": 1.26, "between_those_O_Å": 2.37, "nearest_O's_metals": "Sn at 2.04 Å (6 O), Zn at 2.10 Å (4 O), Zn at 2.19 Å (5 O)", "Bader_charge_e": 0.6}], "atoms_within_3.5_Å_of_the_moving_H_xyz": "H 0.00 0.00 0.00; O 0.58 0.18 -1.03; O -0.42 0.42 1.11; Zn 0.10 1.98 -0.05; Zn 2.41 0.21 0.17; Zn 0.49 -0.28 2.62; O 0.36 -2.64 -0.24; Sn 0.90 -1.60 -1.98; Zn -2.35 0.71 1.16; O 2.08 -1.08 1.70; Zn -1.88 -2.15 -0.66; O 2.10 2.06 0.23; O -1.01 -1.79 -2.37; O -3.08 -0.75 0.09; O 2.72 -1.60 -0.95; O -2.41 2.33 -0.16", "imaginary_wavenumber_cm⁻¹": 912, "over_the_lowest_site_eV": {"r²SCAN": 1.37, "HSE06": 1.38, "DD-PBE0": 1.38, "HISS": 1.35, "HSE06, relaxed": 1.36}, "prefactor_from_r²SCAN's_lowest_site_THz": {"100 °C": 330.0, "200 °C": 170.0, "300 °C": 110.0, "400 °C": 82.0}, "share_of_the_network's_resistance_in_r²SCAN": {"100 °C": "0%", "400 °C": "0%"}, "sets_the_barrier_in": ["HISS"]}], "long-range_barrier_eV": {"r²SCAN": 1.23, "HSE06": 1.32, "DD-PBE0": 1.34, "HISS": 1.35, "HSE06, relaxed": 1.31}, "its_range_across_methods": {"eV": 0.12, "percent_of_their_mean": 9}, "that_barrier_plus_the_lowest_site's_formation_energy_eV": {"r²SCAN": 0.07, "HSE06": 0.33, "DD-PBE0": 0.73, "HISS": 0.72, "HSE06, relaxed": 0.39}, "level_(+1/−1)_between_the_lowest_forms,_with_H⁻_alone_at_−1,_from_the_conduction_edge_eV": {"r²SCAN": 0.93, "HSE06": 0.75, "DD-PBE0": 0.36, "HISS": 0.34, "HSE06, relaxed": 0.7}, "that_level_with_the_lower_of_H⁻_and_a_hydroxyl_beside_two_trapped_electrons_eV": {"r²SCAN": 0.64, "HSE06": 0.52, "DD-PBE0": 0.16, "HISS": 0.22, "HSE06, relaxed": 0.47}, "methods_agree_on_that_one's_sign": true, "diffusivity": {"100 °C": {"log10_of_D_in_cm²/s": {"r²SCAN": -15.8, "HSE06": -16.9, "DD-PBE0": -17.1, "HISS": -17.9, "HSE06, relaxed": -16.8}, "range_in_decades": 2.1, "log10_of_D_at_the_edge": "the same", "proton's_over_deuteron's_in_r²SCAN": 3.0}, "200 °C": {"log10_of_D_in_cm²/s": {"r²SCAN": -12.7, "HSE06": -13.4, "DD-PBE0": -13.6, "HISS": -14.3, "HSE06, relaxed": -13.5}, "range_in_decades": 1.6, "log10_of_D_at_the_edge": "the same", "proton's_over_deuteron's_in_r²SCAN": 2.3}, "300 °C": {"log10_of_D_in_cm²/s": {"r²SCAN": -10.7, "HSE06": -11.3, "DD-PBE0": -11.4, "HISS": -12.0, "HSE06, relaxed": -11.3}, "range_in_decades": 1.3, "log10_of_D_at_the_edge": "the same", "proton's_over_deuteron's_in_r²SCAN": 2.0}, "400 °C": {"log10_of_D_in_cm²/s": {"r²SCAN": -9.3, "HSE06": -9.8, "DD-PBE0": -9.9, "HISS": -10.3, "HSE06, relaxed": -9.8}, "range_in_decades": 1.0, "log10_of_D_at_the_edge": "the same", "proton's_over_deuteron's_in_r²SCAN": 1.8}}, "Arrhenius_fit_of_D": {"activation_energy_eV": {"r²SCAN": 1.07, "HSE06": 1.18, "DD-PBE0": 1.2, "HISS": 1.26, "HSE06, relaxed": 1.17}, "log10_of_D0_in_cm²/s": {"r²SCAN": -1.3, "HSE06": -1.0, "DD-PBE0": -0.9, "HISS": -0.9, "HSE06, relaxed": -1.0}}, "notes": ["The defect was undone at 55 minima of charge +1, and the film gained under 0.05 eV at each.", "In relaxed HSE06 the barrier rests on a top that has only its HSE06 single point, moved as the others' were.", "At 1 of the converged sites and tops the run in relaxed HSE06 failed or moved away, so the HSE06 single point stands in, plus the others' mean change on relaxing."], "run_times": ["rough r²SCAN relaxations of a search, in our DFT code, 61 runs (154 atoms): 32 to 257 s each on 4 vCPUs (AMD EPYC, Intel Xeon).", "rough r²SCAN searches for saddles, from guesses or nudged elastic bands, with their descents, in our DFT code, 357 runs (155 atoms): 64 to 3,470 s each on 4 vCPUs (AMD EPYC, Intel Xeon).", "r²SCAN relaxation and single point, in our DFT code, 7 runs (155 atoms): 188 to 1,371 s each on 8 vCPUs (AMD EPYC, Intel Xeon).", "single points in HSE06, DD-PBE0, HISS, with the search for lower states, in our DFT code, 15 runs (155 atoms): 36 to 54 s each on one H100.", "HSE06 relaxation and single point, in our DFT code, 7 runs (155 atoms): 20 to 32 s each on one H100.", "the whole cell's rough r²SCAN force constants, by finite differences, in our DFT code, 14 runs (155 atoms): 102 to 143 s each on one H100.", "r²SCAN saddle search and single point, in our DFT code, 8 runs (155 atoms): 212 to 1,317 s each on 8 vCPUs (AMD EPYC, Intel Xeon).", "HSE06 saddle search and single point, in our DFT code, 8 runs (155 atoms): 27 to 76 s each on one H100.", "the molecule H₂ in each method, in our DFT code (2 atoms): 237 s on 8 vCPUs (Intel Xeon)."]}